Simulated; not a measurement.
{"fragment": "MoO2Cl2", "formula": "MoO2Cl2", "covered_by": "Si*, 6 in the cell, or 5.4 a nm²", "face": "Mo(321)", "about": "Part of a network of reactions for the thermal atomic layer deposition of Mo on itself. The slab was cut from the crystal at rev-vdW-DF2's lattice (a = 3.149 Å), and is 8.2 Å thick, with its lowest 45% of atoms held. It has narrow (110) terraces, between close-packed steps. In rev-vdW-DF2's tests of this slab with Cl, CO and an adatom, a finer k-mesh than the energies' moved an energy of adsorption by up to 0.02 eV (0.9%), a wider cell (where the site was the same) by 0.010 eV (0.5%), and more held layers by 0.007 eV (0.4%), where the percentages are of those energies' mean size.", "method": "Plane-wave PAW DFT in our DFT code. rev-vdW-DF2 made the structures and vibrations, from starts that learned potentials proposed, and r²SCAN+rVV10, optB88-vdW and RPBE are single points on those structures. optB88-vdW is close kin to rev-vdW-DF2, so their agreement shows little. RPBE has no dispersion, so it binds large fragments too weakly, to the slab and to each other. A star marks what is adsorbed. Energies are electronic, with no zero-point energy unless they say so. PET-MAD ran with D3 dispersion. The slab is Mo66, with its lowest 30 atoms held, in a cell of 1.11 nm² by 25 Å, with a dipole correction. Its k-mesh is 2×2 shifted for structures and 3×3 for energies, which are extrapolated from a Gaussian smearing of 0.2 eV. Each energy had a search for lower electronic states. rev-vdW-DF2's also tested for a magnet, and the other methods have spin only where it found one. In a bond or a structure the slab's atoms are marked (s) and the layer's (l), and z is from the slab's highest atom under the layer alone. Atoms count as bonded within 1.22 times the sum of their covalent radii plus 0.1 Å, and hollows of different stacking aren't told apart. Wavenumbers are with the slab held still, so by the reduced mass the stretch of a bond to one of its atoms is too low, by up to about half where that atom is much the lighter. The layer is held still too, so the stretch of a heavy atom's bond to one of its light atoms can be several times too low. The layer serves as the surface. Its atoms stay near their places in the lowest arrangement found in which all touch the slab, and none of the slab's moves by over about 1.8 Å. Each energy is taken against that layer alone. Whatever the equation names is added to the whole layer. Whether such a layer would form, or last at a process's temperature, isn't tested here.", "the_layer_alone_in_rev-vdW-DF2": {"copies_by_their_bonds": {"Si to 6 Mo": 6}, "contacts_of_bonding_length_between_copies": {"Si–Si": 6}}, "known_errors": ["Against 9 binding energies of H, O and small molecules on Ru, Rh and Ir, derived from measurements, the mean absolute error was 0.33 eV (29% of the mean size) in rev-vdW-DF2, 0.49 (43%) in r²SCAN+rVV10, 0.33 (29%) in optB88-vdW and 0.29 (25%) in RPBE. In rev-vdW-DF2, all of them were too strong. RPBE's error is mostly that of NH₃ and two alkanes, which it binds too weakly or not at all. In rev-vdW-DF2, 7 differences between them of over 0.2 eV (0.61 on average) were 25% off, and 100% had the right sign. So rev-vdW-DF2 missed our pass mark (0.2 eV and 25%, with differences under 50% off and 85% right in sign). Trends between faces are barely tested. No measured case had a halogen, a precursor or a large ligand, or was on Mo or a compound.", "In all 26 whole reactions that were checked against tabulated enthalpies (of metal halides, carbonyls and RuO₄), all four methods put the way from the gaseous precursor to the film too far uphill, by a mean 1.6 to 1.9 eV a molecule (47% to 57% of the mean size). Their spread doesn't show this error, and how it's shared among the steps is unknown.", "That check is of clean faces. Among spectators only two values were checked, water's binding among O on Ru and CO's barrier to burning among O on Rh (with 0.44 of a layer, against the measured 0.5), and the mean absolute error was 0.18 eV (20% of the mean size) in rev-vdW-DF2, 0.33 (37%) in r²SCAN+rVV10, 0.18 (21%) in optB88-vdW and 0.27 (30%) in RPBE. These are too few for a pass.", "A lower arrangement may exist. A fragment that is no step's reactant has seldom had such a start.", "Of 161 random states and tops on covered faces, a search twice as long from another seed found one lower by over 0.1 eV for 29 (18%), by 1.12 eV at most, and only a higher one for 25. It found one for 1 of the 2 that had none.", "In 14 random cases with no spin in the narrower cells, VASP's r²SCAN+rVV10 gave the saddles' heights over their two ends within 0.008 eV of this program's on average (1.0% of their mean size), and 0.04 eV at worst."], "search": "The learned potential PET-MAD relaxed 112 starts, and then 96 changes to the lowest. The starts brought the free molecule down onto the layer, and as that could bond its centre to the surface, 72 more were docked. Another learned potential relaxed the lowest again, with more starts. DFT relaxed 5 of the proposed structures.", "reaction": "MoO2Cl2(g) → MoO2Cl2*", "its_energy_eV": {"covered": {"rev-vdW-DF2": -3.89, "r²SCAN+rVV10": -4.35, "optB88-vdW": -3.88, "RPBE": -2.02, "range": "2.33 eV, 66% of their mean size (0.47 eV without RPBE)", "signs": "agree"}, "clean": {"rev-vdW-DF2": -6.17, "r²SCAN+rVV10": -6.82, "optB88-vdW": -6.09, "RPBE": -4.15}}, "rise_from_the_clean_face_eV": {"rev-vdW-DF2": 2.28, "r²SCAN+rVV10": 2.46, "optB88-vdW": 2.21, "RPBE": 2.13, "range": "0.33 eV, 15% of their mean size (0.25 eV without RPBE)", "signs": "agree"}, "in_rev-vdW-DF2": {"bonded": "Mo to 4 Mo and 2 Si; Cl to 1 Mo (×2); O to 1 Si (×2)", "bonded_on_the_clean_face": "Mo to 6 Mo; Cl to 1 Mo; Cl to 2 Mo; O to 2 Mo (×2)", "bonds_to_the_slab_Å": {"Mo1–Mo(s)": [2.51, 3.07, 3.16, 3.43], "Mo1–Si(l)": [2.92, 2.98], "Cl2–Mo(s)": [2.48], "Cl3–Mo(s)": [2.46], "O4–Si(l)": [1.67], "O5–Si(l)": [1.66]}, "own_bonds_Å": {"Mo1–Cl2": 2.46, "Mo1–Cl3": 2.44, "Mo1–O4": 1.94, "Mo1–O5": 1.97}, "bader_charge_e": -2.44, "bader_charges_e": {"Mo1": 1.32, "Cl2": -0.55, "Cl3": -0.54, "O4": -1.32, "O5": -1.35}, "work_function_eV": {"the_layer_alone": 4.76, "with_it": 5.06}, "structure_Å": "Mo1 0.00 0.00 1.75; Cl2 -0.15 2.34 2.48; Cl3 2.32 0.08 2.50; O4 -1.88 -0.18 2.21; O5 0.18 -1.95 1.96; Mo(s) -0.42 0.13 -0.72; Mo(s) 1.61 -1.75 -0.72; Mo(s) 0.58 2.53 0.12; Mo(s) 2.63 0.69 0.14; Si(l) -0.62 -2.74 0.74; Si(l) -2.70 -0.60 0.82"}, "doubts": ["Some of these results are doubtful; see the notes after them."], "notes_on_the_results": {"doubts": ["On PET-MAD 42 of 112 starts of MoO2Cl2* broke up, so it may split as it lands. Its state is only the lowest that stayed whole.", "In rev-vdW-DF2 2 of 5 starts of MoO2Cl2* on the clean face didn't stay as they were. The lowest of those became MoO2Cl* + Cl*, 0.04 eV above the given state, which may be short-lived.", "On PET-MAD 71 of 112 starts of MoO2Cl2* on the clean face broke up, so it may split as it lands. Its state is only the lowest that stayed whole."]}, "run_times": ["a search for a fragment's layers with the learned potential PET-MAD (92 atoms): 1,812 s on 16 vCPUs (AMD EPYC).", "anneals by molecular dynamics, and relaxations with a learned potential, and not DFT (72 atoms): 118 s on one shared H100.", "relaxations with a learned potential, and not DFT, 2 runs (72 to 77 atoms): 1 to 15 s each on one shared H100.", "rev-vdW-DF2 relaxation of a slab in our DFT code, 8 runs (72 to 77 atoms): 75 to 329 s each on 16 vCPUs (AMD EPYC, Intel Xeon).", "rev-vdW-DF2 single point on a slab in our DFT code, with a search for lower electronic states, 4 runs (72 to 77 atoms): 23 to 552 s each on 16 vCPUs (AMD EPYC, Intel Xeon).", "a search for a fragment's poses with the learned potential PET-MAD (77 atoms): 1,205 s on 16 vCPUs (AMD EPYC).", "r²SCAN+rVV10 single point on a slab in our DFT code, with a search for lower electronic states, 2 runs (72 to 77 atoms): 151 to 201 s each on 16 vCPUs (AMD EPYC).", "optB88-vdW single point on a slab in our DFT code, with a search for lower electronic states, 2 runs (72 to 77 atoms): 59 to 108 s each on 16 vCPUs (Intel Xeon).", "RPBE single point on a slab in our DFT code, with a search for lower electronic states, 2 runs (72 to 77 atoms): 57 to 200 s each on 16 vCPUs (AMD EPYC, Intel Xeon).", "rev-vdW-DF2 force constants of an adsorbate by finite differences in our DFT code (77 atoms): 848 s on 16 vCPUs (Intel Xeon)."]}